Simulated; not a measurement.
{"formula": "Na2Te", "space_group": "Fm-3m", "property": "relaxed structure and ground state", "method": {"name": "r²SCAN+rVV10", "program": "dft", "spin_orbit_shift_from": {"band gap": "r²SCAN+rVV10+SOC", "formation energy": "r²SCAN+rVV10+SOC"}, "in_general": "The crystal is relaxed with density functional theory in a plane-wave PAW code, using r²SCAN+rVV10, with spin. That is r²SCAN, a meta-GGA functional, with the nonlocal rVV10 term for dispersion forces. DFT starts from a learned potential's guess (PET-MAD or PET-OMat) where that lies near the starting structure, and from the starting structure too where the guess goes far. A few collinear magnetic orders are tried wherever a moment survives, and the relaxation keeps the starting symmetry unless such an order lowers it. All this is at 0 K, for perfectly ordered crystals, without zero-point energy, spin–orbit coupling or a Hubbard U."}, "values": {"volume_Å3_per_atom": 31.61, "density_g_per_cm3": 3.04, "formation_energy_eV_per_atom": -1.104, "cohesive_energy_eV_per_atom": 2.69, "band_gap_eV": 2.64, "least_direct_gap_eV": 2.64, "formation_energy_with_spin_orbit_eV_per_atom": -1.098, "band_gap_with_spin_orbit_eV": 2.41, "magnetic_order": "none"}, "structure": {"cell": {"a": 7.239}, "sites": [["Na", "8c", 0.25, 0.25, 0.25], ["Te", "4a", 0, 0, 0]], "relaxed_in": "r²SCAN+rVV10", "starting_structure": "a measured one from the Crystallography Open Database", "before_relaxation": {"space_group": "Fm-3m", "cell": {"a": 7.331}, "sites": [["Na", "8c", 0.25, 0.25, 0.25], ["Te", "4a", 0, 0, 0]]}}, "measured": ["Measured at an unlisted temperature: a = 7.331 Å (Klemm et al., Zeitschrift für anorganische und allgemeine Chemie 241, 281, 1939; COD 1538741). Cells that old were often given in kX units, and so may be 0.2% too short. The relaxed volume is 3.7% smaller."], "notes_on_the_results": {"notes": ["Relaxed Na₂Te: space group Fm-3m, 3 atoms in the primitive cell, 31.61 Å³ per atom, 3.04 g/cm³", "Neighbours: Na has 4 Te at 3.13 Å [NaTe₄ tetrahedron]. Te has 8 Na at 3.13 Å [TeNa₈ cube]. The shortest Na–Na distance is 3.62 Å.", "Formation energy: −1.104 eV per atom, from bcc Na (space group Im-3m) and trigonal Te (space group P3_121).", "Magnetism: no moments survive from a start with parallel spins.", "Band gap (r²SCAN+rVV10): 2.64 eV, direct, at Γ.", "Band gap in r²SCAN+rVV10, with spin–orbit coupling: 2.41 eV, against 2.64 eV without it. With it the gap is direct, or nearly so.", "In r²SCAN+rVV10 the coupling raises the formation energy by 0.006 eV per atom, to −1.098."]}, "run_times": {"this_calculation": ["The learned potential PET-MAD, first guess at the structure, which DFT may not use (3 atoms): 10 s on 4 vCPUs (AMD EPYC).", "r²SCAN+rVV10 single point, 3 runs (3 atoms): from 2 s (4×4×4 k-mesh) to 8 s (5×5×5 k-mesh, spin-polarised) on 4 vCPUs (AMD EPYC), summing to 13 s.", "r²SCAN+rVV10 relaxation (3 atoms, 5×5×5 k-mesh, 4 steps): 8 s on 4 vCPUs (AMD EPYC).", "r²SCAN+rVV10 single point with band energies, 4 runs (3 atoms, 5×5×5 k-mesh): from 2 s (bands at 9 k-points) to 3 s (bands at 11 k-points) on 4 vCPUs (AMD EPYC), summing to 10 s.", "r²SCAN+rVV10+SOC single point with band energies (3 atoms, 4×4×4 k-mesh, bands at 7 k-points): 10 s on 4 vCPUs (AMD EPYC).", "r²SCAN+rVV10+SOC single point with band energies (3 atoms, 4×4×4 k-mesh, with a search for the band edges over many further k-points): 7 s on 16 vCPUs (AMD EPYC).", "Together these used 5.3 vCPU-minutes."]}}